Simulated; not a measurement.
{"formula": "ScTaO4", "space_group": "C2/c", "property": "elastic stiffness", "method": {"name": "r²SCAN, from the stresses under strains of about 1% with the atoms relaxed, at 0 K", "program": "dft", "known_error": "In our tests of r²SCAN on semiconductors and insulators without moments, the bulk modulus was typically 6% from the measured one (167 crystals), and the shear modulus 4%, mostly too high (57)."}, "notes": ["The constants are the independent ones, in Voigt's notation, with x along a and y in the plane of a and b.", "The first three moduli are a polycrystal's, as Hill's means of Reuss's and Voigt's bounds, and they give the sound speeds and the Debye temperature. The hydrostatic bulk modulus is a single crystal's, in the limit of zero pressure. The minimum conductivity is Cahill's estimate of what vibrations alone would carry in the same solid fully disordered, at high temperature, and isn't the crystal's.", "An elastically stable crystal can still have unstable vibrations.", "The values leave out spin–orbit coupling.", "The remaining notes are on the crystal's structure and ground state.", "In a wide-gap oxide of Ti, V, Nb, Ta, Mo or W, the gap in r²SCAN is typically 0 to 15% below the measured edge of absorption, by our tests."], "structure": {"cell": {"a": 6.764, "b": 10.605, "c": 4.931, "beta": 131.73}, "sites": [["Sc", "4e", 0, 0.1337, 0.25], ["Ta", "4e", 0, 0.6047, 0.25], ["O", "8f", 0.1758, 0.2876, 0.67], ["O", "8f", 0.2486, 0.4665, 0.2367]], "relaxed_in": "r²SCAN", "starting_structure": "a calculated one from the Alexandria database"}, "values": {"bulk_modulus_GPa": 173, "shear_modulus_GPa": 69.3, "young_modulus_GPa": 183, "poisson_ratio": 0.32, "elastically_stable": true, "elastic_constants_GPa": {"C11": 349, "C12": 98.3, "C13": 201, "C22": 226, "C23": 82.8, "C33": 306, "C44": 39.7, "C55": 130, "C66": 50.6, "C15": -17.5, "C25": -19.8, "C35": -16.2, "C46": -9.4}, "density_g_per_cm3": 7.29, "hydrostatic_bulk_modulus_GPa": 163, "bulk_modulus_bounds_GPa": [163, 183], "shear_modulus_bounds_GPa": [61.4, 77.3], "universal_anisotropy_index": 1.4, "bulk_over_shear_modulus": 2.49, "young_moduli_along_x_y_z_GPa": [207, 193, 187], "linear_compressibilities_along_x_y_z_per_TPa": [0.91, 3.46, 1.78], "longitudinal_sound_speed_km_per_s": 6.03, "transverse_sound_speed_km_per_s": 3.08, "mean_sound_speed_km_per_s": 3.45, "debye_temperature_K": 462, "minimum_lattice_thermal_conductivity_W_per_m_K": 1.4}, "ground_state": {"method": "r²SCAN", "program": "dft", "energy_above_hull_meV_per_atom": 52, "magnetic_order": "none"}, "notes_on_the_results": {"notes": ["The remaining notes are on the crystal's structure and ground state.", "The crystal lies 52 meV per atom above another structure of this formula, one from the Materials Project in space group P2/c."]}, "run_times": {"this_property": ["r²SCAN relaxation in a fixed cell for the elastic constants, 9 runs (12 atoms, 144 k-points): from 7 s (1 step) to 17 s (5 steps) on 16 vCPUs (AMD EPYC), summing to 1.7 min."]}}